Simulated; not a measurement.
{"formula": "Co2NiRh", "space_group": "I-4m2", "property": "magnetic ground state among collinear orders", "method": {"name": "r²SCAN", "program": "dft", "known_error": "On metals of V to Ni other than oxides and halides in our tests, it told rightly whether a magnet has a net moment or is an antiferromagnet in 82 of 96, made strong magnets' net moments 14% too large on average, and gave moments to 13 of 22 that have no magnetic order. Its competing phases and elements may have used any of our builds. Put on one zero, their energies agreed within 0.13 meV per atom in nine of ten, but about one magnetic run in fifty ended in another state."}, "notes": ["The moments are spins alone, and a site's is that within a sphere whose radius is about 0.4 of its atom's shortest bond.", "A label such as Co1 counts that element's sites, in the structure's order.", "Moments that are too large can reverse the polarisation's sign, as they do in iron.", "r²SCAN puts the magnetic metals Cr, Fe and Co too low in energy beside many of their compounds, so one that has been made can seem unstable, most of all where that element is among its competing phases.", "In our tests r²SCAN made most magnetic metals' net moments too large, a few by over half. A weak moment can be several times too large, and even a large one may not be real."], "caution": "Some of these results are doubtful; see the notes after them.", "structure": {"cell": {"a": 3.636, "c": 7.081}, "sites": [["Co", "2a", 0, 0, 0], ["Co", "2c", 0, 0.5, 0.25], ["Ni", "2b", 0, 0, 0.5], ["Rh", "2d", 0, 0.5, 0.75]], "relaxed_in": "r²SCAN", "starting_structure": "a calculated one from the Alexandria database"}, "values": {"magnetic_order": "ferromagnetic", "kind_of_order_is_decided_in_this_method": true, "net_moment_μB_per_formula_unit": 5.62, "magnetisation_T": 1.4, "site_moments_μB": {"Co1": 2.09, "Co2": 2.13, "Ni": 0.81, "Rh": 0.93}, "spin_polarisation_at_fermi_level_percent": -59, "list_of_orders": [{"order": "parallel spins", "energy_meV_per_magnetic_atom": 0}, {"order": "spins opposed in 1/4 of the Co1–Co2 pairs at 2.54 Å and 1/4 of the Co2–Ni pairs at 2.54 Å (0.2 μB on Ni and 0.2 μB on Rh)", "energy_meV_per_magnetic_atom": 176}, {"order": "spins opposed in half of the Co1–Co2 pairs at 2.54 Å and half of the Co2–Ni pairs at 2.54 Å (0.2 μB on Ni and 0.5 μB on Rh)", "energy_meV_per_magnetic_atom": 203}, {"order": "spins opposed in all of the Co1–Co2 pairs at 2.54 Å and none of the Co2–Ni pairs at 2.54 Å (0.5 μB on Ni and 0.2 μB on Rh)", "energy_meV_per_magnetic_atom": 256}]}, "ground_state": {"method": "r²SCAN", "program": "dft", "energy_above_hull_meV_per_atom": 17}, "notes_on_the_results": {"notes": ["By their coarse meshes of k-points, the list's energies can be several meV off.", "The polarisation is averaged over about 0.1 eV, and is negative since it favours the minority spin.", "This is the lowest state found from 25 collinear starts. The list's distances and energies, per Co or Ni atom, are from rougher runs with fewer k-points, on the structure relaxed from parallel spins. With the two compared states relaxed and with the full k-points, the best other state lies 173 meV per Co or Ni atom higher. The list leaves out further states, from +205 up.", "The ground state leaves out spin–orbit coupling, which is strong on Rh, and can change or remove the moments, and with them the order and any gap."]}}